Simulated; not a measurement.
{"material": "amorphous SiO₂/largely crystalline HfO₂ with an oxide layer of 75% Nb and 25% Al", "family": "dipole layers between amorphous silica and largely crystalline hafnia", "design": {"dopant": "Nb", "codopant": "Al", "share": 25}, "added_cations_1e14_per_cm2": {"Al": 1.81, "Nb": 5.44}, "method": "Learned potentials made this structure. NEP89 quenched the two films, and PET-MAD relaxed them, and then, with every mass set to 25 u, melted the middle of the stack at 5000 K, held it at 3200 K for 4.5 ps, cooled it to 1400 K in 9 ps and then to 100 K, and relaxed it. r²SCAN at 500 eV (PAW, Γ point, dipole correction) then relaxed it for up to 12 steps, towards 0.12 eV/Å. Atoms tagged 0 stayed where the potentials put them, and those tagged 2 moved as one body. The undoped stacks' and crystalline oxides' values were calculated beforehand in the DFT code, with the same PAW files. A threshold shift is the vacuum step of a blank, which is the same stack with a layer of HfO₂, less this stack's.", "check_against_measurements": "This method missed its check: for six elements, differences between mean shifts were 0.32 V off, where 0.25 was allowed and predicting no change gives 0.44. That supports a large change's direction, and not its size. The other quantities are unchecked. Measured with Al alone, in other stacks: +40 mV for each 10¹⁴/cm² (Suarez-Segovia et al., IEEE Electron Device Letters), and +0.12 V for 0.56 nm of its oxide (Zheng et al., IEEE Transactions on Electron Devices, 2022). No measured shift was compared for Nb.", "limits": "There is no silicon channel, gate metal or fixed charge, and the layer was put at the interface by hand. The potentials have no explicit long-range electrostatics. PET-MAD's energies favour large dipoles more than r²SCAN's do, so it probably exaggerates differences between layers. The slab's free faces can set its gap. The melt's height is fixed by an assumed volume for each oxide, which the added thickness mostly repeats.", "note": "This is one small glass. Its step scatters from glass to glass by 0.6 to 1.2 V, depending on the layer, so only the mean of many is a prediction. A state's shares are as the DFT code divides it among the atoms, and another division would give other shares.", "zero_of_the_shifts": "The blank only adds HfO₂ to HfO₂, which should shift nothing, yet its vacuum step lies 0.26 ± 0.05 V from that of the stack with no layer, for an unknown cause. So the zero of these shifts is unsure by about that much, and those from the blank were mostly more negative than the measured ones. This layer's mean shift is negative from the blank and positive from the stack with no layer, so the calculation doesn't show which way it moves a threshold.", "threshold_shift_of_all_cells_V": {"mean": -0.023, "standard_error": 0.067, "cells": 127, "mean_from_the_stack_with_no_layer": 0.238}, "r2SCAN": {"vacuum_step_hafnia_less_silica_eV": -1.737, "slab_gap_eV": 3.147, "highest_filled_state_shares": {"O": 0.95, "Si": 0.0, "Hf": 0.04, "Nb": 0.0, "Al": 0.0}, "lowest_empty_state_shares": {"O": 0.32, "Si": 0.01, "Hf": 0.02, "Nb": 0.65, "Al": 0.0}, "threshold_shift_V": 0.119, "largest_force_left_eV_per_angstrom": 0.105, "dopants": {"Al": {"effective_coordination_number": 3.97, "oxygen_bond_angstrom": 1.753, "share_of_its_oxygens_on_Si": 0.12, "share_of_its_oxygens_on_Hf": 0.88}, "Nb": {"effective_coordination_number": 4.7, "oxygen_bond_angstrom": 1.918, "share_of_its_oxygens_on_Si": 0.28, "share_of_its_oxygens_on_Hf": 0.68}}, "Si_O_Si_bridges": 42, "oxygens_on_one_Si": 12, "O_O_bonds": 0}, "structure_from_the_learned_potentials": {"cell_angstrom": [10.5, 10.5, 29.0], "elements": "O O O O Si O Si O O O O O Si O O Si Si Si O Si Si O O O Si O Si O O Si O O O Si O O O O O Si Si O O Si O O O O O Si Si O O O O O O Si Si O Si O O O Si Si O O Si O O Si O O Hf Hf O O O O O O O O O Hf Hf O Hf O Hf Hf Hf Hf O O Hf O Hf O O O O O O O O Hf Hf O Hf Hf Hf O O O Hf O O O O O O Hf O Hf O O O O O O Hf Hf O O O Hf O O O O Hf Hf Nb Nb O O Nb O Nb O O Nb O Al O Nb O O O O O O O Al O O O O", "tags": "10110000110111101011100100001110110111110001000101110100000011100101001011211212112221121211122221221211121222221122222121121111121221211112221211111111111111111111111111", "positions_angstrom": [[5.486, 7.177, 10.039], [8.443, 6.073, 7.588], [5.076, 0.086, 11.468], [6.882, 1.912, 10.712], [9.724, 2.888, 8.07], [2.887, 0.908, 7.774], [4.263, 3.494, 6.742], [10.034, 6.24, 5.579], [0.727, 9.451, 9.844], [4.042, 10.372, 13.849], [4.219, 4.968, 6.075], [9.579, 6.464, 9.921], [3.67, 1.754, 8.943], [7.273, 8.885, 19.78], [0.667, 7.666, 11.602], [7.697, 0.242, 5.6], [3.26, 2.541, 11.962], [8.454, 5.959, 5.955], [9.01, 3.093, 11.684], [3.55, 5.488, 12.067], [2.3, 5.745, 14.724], [3.634, 6.554, 7.937], [2.22, 6.694, 5.773], [2.808, 4.07, 11.978], [1.938, 1.7, 6.688], [7.77, 4.581, 5.365], [6.352, 8.117, 5.859], [4.83, 7.526, 5.715], [7.738, 4.389, 9.76], [6.01, 0.598, 10.258], [7.668, 4.618, 13.289], [3.028, 2.708, 5.986], [8.913, 8.778, 8.691], [8.846, 5.395, 8.995], [8.655, 2.882, 6.882], [9.062, 2.046, 9.291], [7.61, 6.48, 19.101], [4.714, 8.23, 12.43], [3.098, 1.902, 10.469], [9.182, 4.2, 12.852], [7.491, 9.409, 8.243], [9.236, 10.458, 5.156], [0.541, 7.594, 7.673], [1.731, 8.673, 10.843], [6.641, 9.567, 5.127], [3.904, 3.24, 8.334], [10.012, 4.357, 8.704], [6.891, 9.883, 9.68], [6.643, 8.289, 7.442], [3.943, 6.998, 9.504], [8.14, 2.87, 10.344], [2.934, 8.244, 9.819], [7.672, 0.173, 7.234], [9.053, 4.52, 17.038], [0.144, 10.117, 7.441], [0.609, 8.67, 5.272], [5.844, 3.1, 6.571], [0.024, 8.908, 8.521], [0.727, 7.261, 6.073], [7.322, 1.73, 5.047], [9.74, 6.854, 11.481], [4.783, 2.591, 12.579], [3.304, 5.935, 10.551], [1.306, 0.767, 5.516], [0.179, 10.134, 5.81], [4.069, 9.686, 12.385], [0.671, 2.4, 7.489], [8.272, 7.45, 11.795], [3.73, 6.478, 6.339], [7.495, 7.1, 5.313], [5.092, 1.023, 9.019], [7.357, 3.101, 5.954], [5.038, 4.282, 15.007], [6.768, 1.149, 18.589], [7.331, 7.027, 23.524], [1.825, 3.53, 19.888], [1.912, 7.419, 17.83], [8.479, 1.777, 23.952], [8.12, 10.412, 15.743], [8.805, 3.529, 22.139], [5.527, 3.055, 17.263], [10.036, 8.653, 20.224], [3.228, 5.274, 23.95], [0.831, 3.524, 21.947], [0.792, 8.777, 23.905], [0.497, 0.035, 19.684], [8.667, 8.166, 18.442], [8.48, 8.775, 23.953], [7.041, 1.674, 16.641], [6.079, 3.529, 21.94], [8.863, 4.887, 18.954], [3.611, 10.402, 19.668], [1.06, 7.029, 19.847], [7.331, 3.527, 23.526], [3.234, 8.781, 23.949], [6.038, 8.779, 23.894], [4.67, 8.779, 22.419], [9.57, 1.374, 20.338], [9.922, 8.778, 22.43], [3.234, 1.778, 23.948], [2.811, 6.304, 13.291], [3.55, 3.527, 22.132], [7.429, 7.977, 16.845], [4.708, 8.818, 20.349], [2.03, 9.132, 19.876], [3.555, 7.028, 22.139], [3.349, 3.598, 18.468], [4.67, 1.779, 22.419], [7.334, 0.026, 23.526], [0.79, 1.779, 23.907], [9.922, 1.778, 22.431], [2.084, 3.526, 23.529], [7.78, 0.315, 19.988], [0.448, 0.789, 14.938], [8.803, 7.03, 22.134], [6.034, 5.278, 23.896], [2.084, 7.027, 23.53], [6.081, 7.026, 21.938], [0.833, 7.03, 21.946], [5.121, 5.251, 20.213], [3.554, 0.03, 22.132], [6.893, 2.398, 14.687], [4.89, 8.464, 15.699], [2.088, 0.027, 23.531], [4.784, 7.154, 18.18], [5.886, 7.153, 19.869], [3.364, 5.964, 16.014], [10.03, 8.655, 16.562], [2.067, 1.39, 19.907], [0.786, 5.282, 23.898], [10.123, 6.704, 18.213], [8.476, 5.28, 23.949], [4.668, 5.277, 22.421], [5.491, 3.379, 19.397], [6.038, 1.78, 23.893], [4.711, 1.713, 20.276], [10.084, 5.55, 20.41], [3.672, 3.594, 16.48], [0.922, 6.341, 15.286], [8.807, 0.027, 22.14], [0.832, 0.026, 21.95], [6.082, 0.027, 21.94], [6.278, 7.176, 11.941], [9.918, 5.281, 22.425], [1.19, 2.496, 14.507], [3.786, 10.404, 15.727], [2.505, 9.609, 11.916], [1.199, 3.054, 16.361], [3.596, 7.69, 16.938], [5.729, 0.251, 15.989], [6.006, 3.618, 13.667], [10.167, 3.424, 13.931], [9.983, 5.516, 12.391], [6.777, 8.988, 15.467], [3.869, 9.933, 17.764], [0.512, 7.208, 16.725], [7.422, 3.636, 19.391], [10.049, 0.082, 16.47], [2.445, 4.121, 14.64], [5.192, 5.448, 12.394], [9.126, 1.855, 16.838], [0.88, 0.375, 17.693], [9.068, 10.196, 18.459], [2.207, 5.466, 20.047], [2.192, 1.87, 13.003], [10.179, 3.233, 17.163], [0.182, 3.516, 18.834], [2.488, 9.054, 15.809], [6.933, 8.161, 13.88], [3.26, 1.744, 15.76]]}, "structure_after_r2SCAN": {"cell_angstrom": [10.5, 10.5, 29.0], "elements": "O O O O Si O Si O O O O O Si O O Si Si Si O Si Si O O O Si O Si O O Si O O O Si O O O O O Si Si O O Si O O O O O Si Si O O O O O O Si Si O Si O O O Si Si O O Si O O Si O O Hf Hf O O O O O O O O O Hf Hf O Hf O Hf Hf Hf Hf O O Hf O Hf O O O O O O O O Hf Hf O Hf Hf Hf O O O Hf O O O O O O Hf O Hf O O O O O O Hf Hf O O O Hf O O O O Hf Hf Nb Nb O O Nb O Nb O O Nb O Al O Nb O O O O O O O Al O O O O", "tags": "10110000110111101011100100001110110111110001000101110100000011100101001011211212112221121211122221221211121222221122222121121111121221211112221211111111111111111111111111", "positions_angstrom": [[5.425, 7.054, 10.046], [8.443, 6.073, 7.588], [5.027, -0.009, 11.448], [6.836, 1.869, 10.721], [9.724, 2.888, 8.07], [2.887, 0.908, 7.774], [4.263, 3.494, 6.742], [10.034, 6.24, 5.579], [0.7, 9.416, 9.864], [3.988, 10.236, 13.818], [4.219, 4.968, 6.075], [9.48, 6.417, 9.962], [3.654, 1.75, 8.938], [6.881, 8.554, 19.686], [0.566, 7.608, 11.622], [7.697, 0.242, 5.6], [3.079, 2.431, 11.94], [8.454, 5.959, 5.955], [8.951, 3.077, 11.626], [3.396, 5.354, 12.039], [2.045, 5.52, 14.658], [3.634, 6.554, 7.937], [2.22, 6.694, 5.773], [2.621, 3.954, 11.917], [1.938, 1.7, 6.688], [7.77, 4.581, 5.365], [6.352, 8.117, 5.859], [4.83, 7.526, 5.715], [7.68, 4.333, 9.687], [5.97, 0.551, 10.263], [7.492, 4.468, 13.27], [3.028, 2.708, 5.986], [8.911, 8.776, 8.69], [8.809, 5.361, 8.985], [8.655, 2.882, 6.882], [9.038, 2.025, 9.264], [7.243, 6.166, 18.984], [4.606, 8.101, 12.352], [3.009, 1.822, 10.433], [9.03, 4.122, 12.849], [7.491, 9.409, 8.243], [9.236, 10.458, 5.156], [0.541, 7.594, 7.673], [1.657, 8.594, 10.868], [6.641, 9.567, 5.127], [3.904, 3.24, 8.334], [10.012, 4.357, 8.704], [6.87, 9.861, 9.674], [6.643, 8.289, 7.442], [3.884, 6.917, 9.518], [8.081, 2.826, 10.3], [2.866, 8.148, 9.862], [7.672, 0.173, 7.234], [8.66, 4.18, 16.917], [0.144, 10.117, 7.441], [0.609, 8.67, 5.272], [5.844, 3.1, 6.571], [0.024, 8.908, 8.521], [0.727, 7.261, 6.073], [7.322, 1.73, 5.047], [9.632, 6.794, 11.523], [4.587, 2.464, 12.588], [3.214, 5.829, 10.523], [1.306, 0.767, 5.516], [0.179, 10.134, 5.81], [4.011, 9.576, 12.337], [0.671, 2.4, 7.489], [8.158, 7.379, 11.832], [3.73, 6.478, 6.339], [7.495, 7.1, 5.313], [5.069, 1.014, 9.028], [7.357, 3.101, 5.954], [4.802, 4.111, 14.996], [6.397, 0.918, 18.576], [6.917, 6.688, 23.425], [1.456, 3.198, 19.795], [1.542, 7.197, 17.714], [8.065, 1.439, 23.853], [7.784, 10.149, 15.655], [8.391, 3.19, 22.04], [5.194, 2.783, 17.193], [9.638, 8.315, 20.12], [2.815, 4.935, 23.85], [0.417, 3.186, 21.847], [0.378, 8.438, 23.806], [0.103, -0.281, 19.588], [8.316, 7.85, 18.366], [8.066, 8.437, 23.853], [6.728, 1.415, 16.597], [5.666, 3.191, 21.84], [8.481, 4.563, 18.835], [3.222, 10.069, 19.601], [0.676, 6.704, 19.745], [6.917, 3.189, 23.426], [2.821, 8.442, 23.849], [5.625, 8.44, 23.794], [4.257, 8.441, 22.32], [9.183, 1.049, 20.253], [9.509, 8.439, 22.331], [2.82, 1.439, 23.849], [2.636, 6.132, 13.276], [3.136, 3.189, 22.032], [7.046, 7.706, 16.796], [4.309, 8.479, 20.253], [1.628, 8.82, 19.804], [3.141, 6.689, 22.04], [3.001, 3.284, 18.4], [4.256, 1.441, 22.319], [6.92, -0.313, 23.426], [0.376, 1.44, 23.808], [9.508, 1.44, 22.332], [1.67, 3.187, 23.43], [7.399, -0.021, 19.904], [0.136, 0.564, 14.849], [8.389, 6.692, 22.035], [5.62, 4.94, 23.797], [1.67, 6.689, 23.43], [5.667, 6.687, 21.838], [0.419, 6.692, 21.846], [4.741, 4.925, 20.114], [3.14, -0.308, 22.033], [6.639, 2.195, 14.683], [4.535, 8.212, 15.608], [1.675, -0.312, 23.431], [4.432, 6.871, 18.087], [5.525, 6.821, 19.776], [3.039, 5.724, 15.992], [9.666, 8.359, 16.448], [1.662, 1.065, 19.816], [0.372, 4.943, 23.798], [9.772, 6.383, 18.09], [8.063, 4.942, 23.849], [4.254, 4.938, 22.322], [5.121, 3.034, 19.322], [5.624, 1.442, 23.793], [4.29, 1.373, 20.187], [9.679, 5.236, 20.308], [3.372, 3.379, 16.418], [0.638, 6.101, 15.172], [8.393, -0.311, 22.04], [0.419, -0.312, 21.85], [5.668, -0.312, 21.84], [6.172, 6.997, 11.957], [9.504, 4.942, 22.325], [0.944, 2.26, 14.45], [3.472, 10.184, 15.638], [2.434, 9.544, 11.922], [0.892, 2.85, 16.29], [3.258, 7.497, 16.889], [5.406, -0.02, 16.062], [5.81, 3.475, 13.676], [9.952, 3.271, 13.922], [9.838, 5.458, 12.452], [6.436, 8.728, 15.434], [3.486, 9.579, 17.693], [0.159, 6.924, 16.613], [7.044, 3.353, 19.318], [9.716, -0.21, 16.34], [2.196, 3.898, 14.561], [5.025, 5.289, 12.396], [8.822, 1.54, 16.794], [0.52, 0.044, 17.599], [8.676, 9.885, 18.367], [1.81, 5.144, 19.949], [1.981, 1.732, 12.932], [9.847, 2.949, 17.055], [-0.18, 3.211, 18.736], [2.163, 8.883, 15.636], [6.683, 7.845, 13.892], [2.92, 1.526, 15.673]]}, "run_times": ["melt and quench of 2 cells with the learned potential PET-MAD, 64 runs (170 atoms): 2,141 to 6,332 s each on 4 vCPUs (AMD EPYC, Intel Xeon).", "r²SCAN relaxation, 128 runs (170 atoms): 119 to 1,205 s each on 16 vCPUs (AMD EPYC, Intel Xeon).", "HSE06 single point, 4 runs (170 atoms): 407 to 812 s each on 16 vCPUs (AMD EPYC)."]}